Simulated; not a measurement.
{"formula": "CaAg4Sb2", "space_group": "R-3m", "property": "band gap", "method": {"name": "HSE06, without phonons or spin–orbit coupling, but for the values that name the coupling", "program": "dft", "known_error": "In our tests HSE06 closed several narrow gaps, of up to 0.3 eV, and an optical one of 0.75 eV. A zero can also be false where the real crystal has a lower symmetry."}, "values": {"band_gap_eV": 0.0, "band_gap_with_spin_orbit_eV": 0.0}, "structure": {"cell": {"a": 4.72, "c": 24.356}, "sites": [["Ca", "3a", 0, 0, 0], ["Ag", "6c", 0, 0, 0.1429], ["Ag", "6c", 0, 0, 0.4342], ["Sb", "6c", 0, 0, 0.2596]], "relaxed_in": "r²SCAN", "starting_structure": "a guess, made by putting other elements into another crystal's structure, and relaxing or resizing it with learned potentials"}, "ground_state": {"method": "r²SCAN", "program": "dft", "energy_above_hull_meV_per_atom": 22, "band_gap_eV": 0.0, "band_gap_with_spin_orbit_eV": 0.0, "magnetic_order": "none"}, "notes_on_the_results": {"notes": ["When HSE06 is made self-consistent with spin–orbit coupling, there is still no gap."]}, "run_times": {"this_property": ["HSE06 single point with band energies (7 atoms, 108 k-points, bands at 1 k-point): 20 s on 16 vCPUs (AMD EPYC).", "r²SCAN+SOC single point with band energies (7 atoms, 196 k-points, with a search for the band edges over many further k-points): 13 s on 16 vCPUs (AMD EPYC).", "HSE06+SOC single point with band energies (7 atoms, 108 k-points, bands at 1 k-point): 59 s on 32 vCPUs (AMD EPYC).", "Together these used 40 vCPU-minutes."]}}